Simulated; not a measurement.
{"formula": "KNaNpCl6", "space_group": "P-31c", "property": "orbital make-up of the electronic states", "method": {"name": "r²SCAN+U (U = 1 eV on Np), with Löwdin's projections of the states", "program": "dft", "known_error": "We haven't tested it with a U on an f shell, and without a U another choice of orbitals often changes a share by 10 to 60% of itself, and typically moves a centre by 0.1 eV, or by 0.3 for an early metal's d and 0.7 for a metal's p."}, "notes": ["The DFT code projects the states on free atoms' orbitals, made orthogonal by Löwdin's method, and our own script averages over energy, so counts and shares are approximate.", "A shell's centre is the mean energy of the middle 80% of its filled states, over all its element's atoms, and its marks are the means around their 10% and 90% points. Its count includes its share of the bonds, so a formally empty shell has one too.", "Energies are from the valence-band top, and states are counted down to −12 eV, or −17 for K 3p, Np 6d and Cl 3p. A shell may have gaps between its marks, so its centre is a mean and needn't be a level. Weight in a distant band can pull a mark far out, and the centre too.", "The U lowers the filled states of the shell that it acts on and raises the empty ones, so these figures depend on its size.", "In reality the 5f states of Np are much changed by spin–orbit coupling and by correlation, which are left out, so their figures are only a rough guide.", "The shares of the highest filled and the lowest empty state are means over any states that are degenerate with them. Those within 0.3 eV can differ, since a flatter band nearby can outweigh that state.", "The rest of the states lies in shells that aren't named, such as most elements' outer s, or in no orbital, as between the atoms. Most metals' empty p shells aren't projected on, so their neighbours' counts and shares take in part of that weight.", "The d shell of Np is wide enough to take in part of the neighbours' states, so its weight in the filled states can be too high.", "The remaining notes are on the crystal's structure and ground state.", "The ground state's moments on neptunium are the spins alone, without the orbital moments that spin–orbit coupling brings. The real moments on neptunium, and their order, may be quite different, or they may vanish.", "With spin–orbit coupling a gap in r²SCAN+U is usually too narrow, so it needn't be nearer the real one than the gap without.", "r²SCAN+U can choose the wrong magnetic order, or give one to a crystal that really has none."], "caution": "The crystal's structure or ground state is in some doubt; see the notes after the results.", "structure": {"cell": {"a": 7.064, "c": 13.32}, "sites": [["K", "2b", 0, 0, 0], ["Na", "2c", "1/3", "2/3", 0.25], ["Np", "2d", "2/3", "1/3", 0.25], ["Cl", "12i", 0.0193, 0.3722, 0.6377]], "relaxed_in": "r²SCAN+U (U = 1 eV on Np)", "starting_structure": "a calculated one from the Alexandria database"}, "values": {"filled_shells": {"K 3p": {"electrons_per_atom": 6.0, "centre_eV": -11.46, "lower_mark_eV": -11.5, "upper_mark_eV": -11.4}, "Np 6d": {"electrons_per_atom": 2.1, "centre_eV": null, "lower_mark_eV": null, "upper_mark_eV": -1.7}, "Np 5f": {"electrons_per_atom": 3.8, "centre_eV": -0.73, "lower_mark_eV": -1.6, "upper_mark_eV": -0.1}, "Cl 3p": {"electrons_per_atom": 5.4, "centre_eV": -1.46, "lower_mark_eV": -2.5, "upper_mark_eV": -0.7}}, "shares_within_0.3_eV_of_the_valence_band_top_percent": {"Np 5f": 61, "Cl 3p": 38, "the rest": 1}, "shares_within_0.3_eV_of_the_conduction_band_bottom_percent": {"Np 5f": 85, "Cl 3p": 13, "the rest": 2}, "shares_of_the_highest_filled_state_percent": {"Np 5f": 54, "Cl 3p": 46, "the rest": 1}, "shares_of_the_lowest_empty_state_percent": {"Np 5f": 87, "Cl 3p": 11, "the rest": 2}, "other_spins_edge_below_the_valence_band_top_eV": 0.64, "other_spins_edge_above_the_conduction_band_bottom_eV": 0.65, "top_and_bottom_have_opposite_spins": false}, "ground_state": {"method": "r²SCAN+U", "program": "dft", "energy_above_hull_meV_per_atom": 0, "magnetic_order": "ferromagnetic", "kind_of_order_is_decided_in_this_method": false}, "notes_on_the_results": {"notes": ["Part of Np 6d lies far down, among the s bands, which pull its lower mark down to −13.8 eV, and can pull its centre too, which comes out at −4.30 eV, so neither is given as a value.", "The highest energy at which K 3p holds most of the states is −11.44 eV, and the next band begins 8.70 eV above that.", "The remaining notes are on the crystal's structure and ground state.", "The magnetic order is undecided, since the lowest states are too close to rank with confidence. The spins lie 7.1 Å or more apart and hardly couple, so they would be paramagnetic at all but the lowest temperatures.", "The electrons with a U may settle in several states, and this is the lowest that a search found in this cell."]}, "run_times": {"this_property": ["r²SCAN+U single point with density of states (18 atoms, 48 k-points, 405-point k-mesh for the density of states, spin-polarised): 98 s on 16 vCPUs (Intel Xeon)."]}}